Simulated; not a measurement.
{"formula": "Li2SrPbO4", "space_group": "I-42m", "property": "electric field gradients and quadrupole couplings", "method": {"name": "r²SCAN", "program": "dft", "known_error": "In our tests on 74 crystals, 83 quadrupole couplings of various elements lay typically 10% from the measured ones, and within 25% four times in five, though small ones can be far off."}, "notes": ["The gradients are for atoms at rest. Vzz is the tensor's principal value of largest size. A coupling is the size of eQVzz/h, for the isotope's tabulated quadrupole moment Q (Stone, IAEA, INDC(NDS)-0833, 2021).", "Spin–orbit coupling is left out, which can move the gradients at and beside Pb. In our tests it moved some heavy elements' by next to nothing, and Bi's in Bi₂Se₃ by over half.", "We haven't compared a gradient at Pb with measurement, so the known error doesn't cover it.", "The remaining notes are on the crystal's structure and ground state.", "The gap in r²SCAN is typically 20 to 30% too narrow, by our tests."], "structure": {"cell": {"a": 5.496, "c": 6.965}, "sites": [["Li", "4d", 0, 0.5, 0.25], ["Sr", "2a", 0, 0, 0], ["Pb", "2b", 0, 0, 0.5], ["O", "8i", 0.218, 0.218, 0.3274]], "relaxed_in": "r²SCAN", "starting_structure": "a calculated one, made by putting other elements into a structure from the Materials Project or the Crystallography Open Database and relaxing it with the learned potential PET-OMat"}, "values": {"sites": {"Li": {"Vzz_1e21_V_per_m2": 0.37, "asymmetry": 0.0, "Vzz_axis": "along c", "isotope": "7Li", "quadrupole_coupling_size_MHz": 0.358, "highest_NQR_line_MHz": 0.179}, "Sr": {"Vzz_1e21_V_per_m2": 1.14, "asymmetry": 0.0, "isotope": "87Sr", "quadrupole_coupling_size_MHz": 8.44, "highest_NQR_line_MHz": 1.41}, "Pb": {"Vzz_1e21_V_per_m2": -0.55, "asymmetry": 0.0}, "O": {"Vzz_1e21_V_per_m2": 11.4, "asymmetry": 0.04, "isotope": "17O", "quadrupole_coupling_size_MHz": 7.03, "highest_NQR_line_MHz": 2.11}}}, "ground_state": {"method": "r²SCAN", "program": "dft", "energy_above_hull_meV_per_atom": 27, "magnetic_order": "none"}, "run_times": {"this_property": ["r²SCAN single point with electric field gradients (8 atoms, 7×7×7 k-mesh): 11 s on 4 vCPUs (Intel Xeon)."]}}